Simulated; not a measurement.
{"formula": "MnFe3B4", "space_group": "Pm", "property": "surface energy and work function", "of": {"face": "(1 0 0)", "terminations": ["MnB, with FeB at 0.95 Å beneath it as cut", "FeB, with FeB at 0.96 Å and FeB at 2.05 Å beneath it as cut"]}, "method": {"name": "r²SCAN on a slab", "program": "dft", "known_error": "In our r²SCAN tests on four faces of Fe and Ni, work functions were 0.25 to 1.0 eV too low, and Fe's mean surface energy matched measurement; other magnets' are untested."}, "notes": ["The slab was started in the crystal's magnetic order, and no other was tried at the face.", "The surface stress is rough: in our test on one face of a metal, it went from 0.8 to 1.9 N/m with the mesh and the thickness.", "The moments are sizes, for each element's outermost atoms, however deep those lie. Each is within a sphere whose radius is about 0.4 of its atom's shortest bond, so a change in that bond at the face changes the value by that alone.", "The cut breaks 31.0 Fe–B (2.16 to 2.22 Å), 24.8 Mn–Fe (2.64 to 2.96 Å), 18.6 Mn–B (2.17 to 2.18 Å) and 12.4 Fe–Fe (2.63 Å) bonds per nm², for the two new faces together.", "The slab's two sides differ, so its energy and stress are their means, and any pair of numbers is in the order of the terminations.", "The slab is bare and stoichiometric. A learned potential (PET-OMat) chose its cut and starting positions, from which r²SCAN relaxed it, with its middle held. A reconstruction may have been missed, and no other thickness was tried.", "The remaining notes are on the crystal's structure and ground state.", "r²SCAN puts the magnetic metals Cr, Fe and Co too low in energy beside many of their compounds, so one that has been made can seem unstable, most of all where that element is among its competing phases.", "r²SCAN can give a metal moments that are too large, or that the real one lacks, and can choose the wrong order."], "caution": "The crystal's structure or ground state is in some doubt; see the notes after the results.", "values": {"mean_surface_energy_J_per_m2": 2.56, "work_function_eV": [4.4, 4.54], "mean_tensile_surface_stress_averaged_over_directions_N_per_m": 2.5, "outer_atoms_move_out_from_slab_middle_A": [{"Mn": 0.04, "B": -0.03}, {"B": -0.07, "Fe": -0.1}], "moment_within_spheres_of_topmost_atoms_μB": [{"Mn": 3.28, "Fe": 1.84}, {"Mn": 2.53, "Fe": 2.72}], "their_moment_within_spheres_in_the_crystal_μB": [{"Mn": 2.43, "Fe": 2.08}, {"Mn": 2.43, "Fe": 2.19}]}, "structure": {"cell": {"a": 4.094, "b": 2.929, "c": 5.502, "beta": 89.77}, "sites": [["Mn", "1a", 0, 0, 0], ["Fe", "1a", 0.2592, 0, 0.4972], ["Fe", "1b", 0.5006, 0.5, 0.8524], ["Fe", "1b", 0.7615, 0.5, 0.3536], ["B", "1a", 0.4957, 0, 0.142], ["B", "1a", 0.7672, 0, 0.6395], ["B", "1b", 0.2685, 0.5, 0.2123], ["B", "1b", 0.9941, 0.5, 0.7104]], "relaxed_in": "r²SCAN", "starting_structure": "a calculated one from the Open Quantum Materials Database", "slab": {"atoms": 24, "thickness_A": 12.3, "surface_cell": {"a": 2.93, "b": 5.5, "gamma": 90.0}}}, "ground_state": {"method": "r²SCAN", "program": "dft", "energy_above_hull_meV_per_atom": 22, "magnetic_order": "ferromagnetic"}, "notes_on_the_results": {"notes": ["Another cut of this face gives 2.67 J/m², as the mean of its two sides.", "The remaining notes are on the crystal's structure and ground state.", "Another structure of this formula, one built by analogy with a form of W₃MnB₄, in space group Pmm2, lies 21 meV per atom below the crystal."]}, "run_times": {"this_property": ["The learned potential PET-OMat, first guess at the structure, which DFT may not use (8 atoms): 6 s on 4 vCPUs (AMD EPYC).", "The learned potential PET-OMat, screening and relaxations of candidate slabs, 3 runs (at most 96 atoms): from 37 s (1 face) to 2.4 min (15 faces) on 16 vCPUs, summing to 3.7 min.", "r²SCAN relaxation in a fixed cell, 4 runs (spin-polarised, cell with vacuum, 6 steps): from 57 s (16 atoms, 117 k-points) to 6.2 min (48 atoms, 45 k-points) on 16 vCPUs (Intel Xeon), summing to 10 min.", "r²SCAN single point, 7 runs (spin-polarised): from 64 s (8 atoms, 3,040 k-points) to 5.3 min (48 atoms, 98 k-points, cell with vacuum) on 16 vCPUs (Intel Xeon), summing to 17 min.", "Together these used 8.1 vCPU-hours.", "These runs were for 4 cuts of its faces together."]}}